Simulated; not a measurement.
{"formula": "Ca2AuP", "space_group": "R-3m", "property": "refractive index and optical absorption", "method": {"name": "r²SCAN+rVV10 by independent particles, moved to HSE06's gap, without excitons, local fields, phonons or spin–orbit coupling", "program": "dft", "known_error": "In our tests on 54 crystals with direct gaps over 1.2 eV, it missed the refractive index measured below the gap by 3% on average, while Abbe numbers were about a quarter too high, and absorption near the edge was often only half the measured."}, "notes": ["If p, d or f levels of Au form a band edge, spin–orbit coupling mixes them, which can brighten a weak or forbidden transition, though not one that parity forbids.", "Coordinates of k are in the reciprocal axes of the conventional cell.", "The remaining notes are on the crystal's structure and ground state.", "With spin–orbit coupling a gap in r²SCAN+rVV10 is usually too narrow, so it needn't be nearer the real one than the gap without."], "caution": "Some of these results are doubtful; see the notes after them.", "values": {"refractive_index_at_long_wavelengths": 3.22, "electronic_permittivity": 10.4, "refractive_index_at_589_nm": 3.68, "refractive_index_at_589_nm_by_polarisation": {"across c": 3.69, "along c": 3.74}, "birefringence_at_long_wavelengths": 0.561, "birefringence_at_589_nm": 0.048, "abbe_number": null, "onset_of_direct_absorption_at_1_per_μm_eV": 0.99, "onset_above_band_gap_eV": 0.47, "onset_of_direct_absorption_at_10_per_μm_eV": 1.79, "direct_absorption_at_589_nm_per_μm": 18, "efficiency_of_an_ideal_solar_cell_0.5_μm_thick_by_direct_absorption_percent": 11.2}, "structure": {"cell": {"a": 4.265, "c": 19.898}, "sites": [["Ca", "6c", 0, 0, 0.2374], ["Au", "3a", 0, 0, 0], ["P", "3b", 0, 0, 0.5]], "relaxed_in": "r²SCAN+rVV10", "starting_structure": "a calculated one from the Alexandria database"}, "ground_state": {"method": "r²SCAN+rVV10", "program": "dft", "energy_above_hull_meV_per_atom": 109, "magnetic_order": "none"}, "notes_on_the_results": {"notes": ["Every transition is moved up by 0.30 eV, which makes the least direct gap 0.93 eV, as in HSE06. The band gap in HSE06 is 0.51 eV, and without phonons nothing is absorbed between the two.", "The transition across r²SCAN+rVV10's least direct gap, at the zone-boundary point k = (0.5, 0, 0.5), is weak: its Kane energy 2|p|²/m is 0.17 eV, as a mean over polarisations (0.25 across c and 0.00 along c). The first transition at that point whose mean Kane energy is 1 eV or more lies 0.05 eV higher.", "The polarisations' onsets lie close together: their spread, from where one reaches 1 per μm to where all do, is 0.08 eV.", "Up to 8 eV, the mean ε₂, smoothed by 0.1 eV, has peaks of 14 at 2.8 eV, 12 at 3.5 eV and 5.6 at 6.6 eV.", "Light of 589 nm lies above the direct gap, so the index there is the real part of a complex one, which we haven't tested and which can change fast with the wavelength. The mean index rises by 0.1453 from 656 to 486 nm, for an Abbe number of 18.5, which doesn't count, since the crystal absorbs at or near those wavelengths.", "Sunlight (AM1.5G) offers 66.4 mA/cm² above the band gap of 0.51 eV, of which a film 500 nm thick on a mirror, with no reflection at its front, absorbs 49.3 by direct transitions. With only the radiative loss of a perfect absorber with that gap, a film's efficiency would be 11.2%. With so indirect a gap a real film also absorbs with a phonon's help, as silicon does, and could be far more efficient.", "Spin–orbit coupling, which is left out, narrows the least direct gap by 0.09 eV, and may move the onsets by as much.", "The onsets share the error of HSE06's gap. In our tests on 27 semiconductors to which it gave under 1 eV, HSE06 missed the measured gap by 0.2 eV on average.", "The remaining notes are on the crystal's structure and ground state.", "Another structure of this formula, one from Alexandria in space group P2_1/m, lies 84 meV per atom below the crystal.", "In r²SCAN+rVV10, a gap as narrow as this crystal's is often half the real one, or less."]}, "run_times": {"this_property": ["HSE06 single point with band energies (4 atoms, 196 k-points, bands at 2 k-points): 22 s on 16 vCPUs (Intel Xeon).", "r²SCAN+rVV10 single point with independent-particle optics (4 atoms, 320 k-points, 52 bands, k·p interpolation between the k-points): 26 s on 4 vCPUs (AMD EPYC).", "r²SCAN+rVV10 single point with independent-particle optics (4 atoms, 320 k-points, 1 k-point for the optics, 17 empty bands): 18 s on 4 vCPUs (Intel Xeon).", "Together these used 8.8 vCPU-minutes."]}}